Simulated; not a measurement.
{"title": "On HfF₄(100) with one added HfF₄ unit, one Hf atom takes 3 OCH₃ in exchange for the surface's halide", "sort": "ligand exchange", "process": "A model of a step in thermal atomic layer etching. Materials and reagents are varied systematically, so this pair needn't be a known or workable etch.", "surface": "HfF₄(100) with one added HfF₄ unit. The reacting atom is the added Hf. As prepared it has 6 F as neighbours, of which 2 F are terminal. But the starting surface here is a rebuilt form that a search found, 0.09 eV below the prepared one in r²SCAN+rVV10, in which the Hf atom has 6 F as neighbours.", "notation": "Each energy is that of its equation's right side less the left, so it's negative where energy is released. What isn't in square brackets is a gas.", "series": [{"series": "On fluorides and fluorinated surfaces, a metal atom takes 3 OCH₃ in exchange for the surface's halide", "what_changes": "the surface", "here": "HfF₄(100) with one added HfF₄ unit"}, {"series": "On surfaces of HfF₄, a metal atom takes 3 OCH₃ in exchange for the surface's halide", "what_changes": "the face or the site", "here": "HfF₄(100) with one added HfF₄ unit"}, {"series": "On HfF₄(100) with one added HfF₄ unit, one Hf atom takes 3 of an anionic ligand in exchange for the surface's halide", "what_changes": "the ligand", "here": "OCH₃"}, {"series": "On HfF₄(100) with one added HfF₄ unit, one Hf atom takes one OCH₃ after another", "what_changes": "their number", "here": 3}], "method": {"slab": "The slab was cut from the crystal, at r²SCAN+rVV10's lattice, as a stoichiometric and nonpolar one whose ending the learned potential PET-MAD chose. Both its sides were relaxed in r²SCAN+rVV10 before its lowest atoms were held. One formula unit was then put on top, in the lowest place that the potential found, as a model of a rough surface. A search with that potential then led to a lower form of its top, which DFT confirmed and relaxed. For this record DFT relaxed all but the 54 held atoms of the slab's 165 (Hf₃₃F₁₃₂), in a periodic cell of 12.51 by 12.51 Å at 104° (1.52 nm²) that is 35 Å high.", "dft": "Plane-wave PAW DFT in our DFT code, with a cutoff of 570 eV (around which the plane waves fade out), the Γ point alone, Gaussian smearing of 0.02 eV and a dipole correction. Each gas is one molecule in a box, at the same cutoff. Structures were converged on r²SCAN+rVV10's own forces, to 0.03 eV/Å unless a doubt says otherwise, by our optimiser, in which a learned potential only chooses the next point. Each energy is then a single point with a search for lower electronic states, magnetic ones included. The values in HSE06-D3(BJ), rev-vdW-DF2, RPBE and ωB97M-V are such single points on r²SCAN+rVV10's structures, and not those methods' own minima or saddles. RPBE has no dispersion term, so can put a state that dispersion binds, as it does a large adsorbed molecule, far too high.", "search": "Each changed surface was searched with the potential PET-MAD-S 1.6, learned from r²SCAN without spin, with D3(BJ) added, in 480 to 576 relaxations from random starts, short hot dynamics, ligands placed anew and hops of anions. Only forms in which every ligand is whole and bonded to the reacting atom, and no other metal atom has moved by over 1.6 Å, were counted. Those counts include a deeper search, from new starts and with more moves of anions, for the surface with 2 OCH₃ on its Hf atom and 2 F fewer, the surface with 3 OCH₃ on its Hf atom and 3 F fewer and the surface without its Hf atom and 4 F. For the surface with 3 OCH₃ on its Hf atom and 3 F fewer, DFT also relaxed a form that was found from another start, or on the matching slab of Zr. The vacancy was also searched without the limit on moves, which gained 0.1 eV at most. More starts were then made from these states' forms and their relatives' (with other ligands, or more or fewer, on this slab or a like one), and most were first relaxed and ranked with a second learned potential. Such a start led DFT to the given form of [the starting surface]. This record's counts and times leave out that ranking, and the starts that weren't kept. Molecules' shapes and spins were searched with the learned potential OrbMol-v2. DFT relaxed the lowest one or few of each, and its own lowest is given. A lower form may exist.", "crystal": "The bulk crystal is HfF₄ in the space group C2/c, relaxed in r²SCAN+rVV10, with a 3×3×4 mesh of k-points."}, "known_errors": ["This sort missed our check against the temperatures at which chlorosilanes and TiCl₄ begin to etch fluoride powders, which tests only an order. Over 17 cases, the energy of an atom's whole removal from one flat face in r²SCAN+rVV10 put 28 of 38 like pairs (74%) in the measured order, where the mark was 75% and chance gives 50%. Those cases rest on seven slabs, and no other ligand or sort of surface was tested.", "A search with twice the effort and another seed led DFT to a form of one of the changed surfaces over 0.1 eV lower in 11 of 46 repeated cases (by up to 1.33 eV). Those repeats were made without any deeper search. On halides, slabs with 1.5 to 2.1 times the atoms changed 12 cases' energies by 0.076 eV on average (2.1% of their mean size), and by at most 0.22. VASP, on the same structures and where it found the same total moments, changed 26 cases' energies by 0.035 eV on average (1.3% of their mean size), and by at most 0.18. A finer k-mesh changed 24 cases' energies by 0.007 eV on average (0.2% of their mean size), and by at most 0.08.", "With two or more ligands on the atom, one search alone can miss a far lower form. ", "Molecules and crystals passed our check of the changes between like cases, against measured or tabulated enthalpies, which include the vibrations that these energies lack. r²SCAN+rVV10's mean errors, with their shares of the enthalpies' mean size, were 0.17 eV (5%) for 19 sublimations of halides, 0.10 eV (9%) for 13 gaseous dimers and adducts, 0.31 eV (33%) for 9 gas reactions that each exchange two to four F for Cl (half of it from InF₃ alone) and 0.33 eV (35%) for 4 reactions that form gaseous acetylacetonates. In the first two groups its values mostly lie above the enthalpies. On r²SCAN+rVV10's structures the four shares were 4, 8, 50 and 52% in HSE06-D3(BJ); 11, 10, 39 and 46% in rev-vdW-DF2; 43, 42, 41 and 53% in RPBE; 4, 5, 35 and 24% in ωB97M-V.", "Energies are electronic ones, extrapolated to no smearing, with no zero-point, thermal or entropy terms and no spin–orbit coupling. They hold for this slab and coverage, and the slab's size wasn't varied for this case.", "These are differences between minima. No barrier was calculated, nor any decomposition of the ligands, and each gas is the one written molecule, though some would condense or form larger ones."], "values": [{"quantity": "energy to take up the last ligand from its acid", "definition": "[the surface with 2 OCH₃ on its Hf atom and 2 F fewer] + CH₃OH → [the surface with 3 OCH₃ on its Hf atom and 3 F fewer] + HF", "eV": {"r²SCAN+rVV10": 0.1, "HSE06-D3(BJ)": -0.17, "rev-vdW-DF2": -0.23, "RPBE": -0.53, "ωB97M-V": 0.1}, "agreement": "The 4 methods with dispersion disagree on the sign, and span 0.33 eV. RPBE, without dispersion, has the opposite sign to r²SCAN+rVV10."}, {"quantity": "energy for the atom to leave with its ligands", "definition": "[the surface with 3 OCH₃ on its Hf atom and 3 F fewer] → [the surface without its Hf atom and 4 F] + HfF(OCH₃)₃", "eV": {"r²SCAN+rVV10": 3.3, "HSE06-D3(BJ)": 2.89, "rev-vdW-DF2": 2.62, "RPBE": 0.56, "ωB97M-V": 3.32}, "agreement": "The 4 methods with dispersion agree on the sign, and span 0.70 eV, or 21% of r²SCAN+rVV10's value. RPBE, without dispersion, has the same sign as r²SCAN+rVV10."}, {"quantity": "energy for the atom to leave as its plain halide", "definition": "[the starting surface] → [the surface without its Hf atom and 4 F] + HfF₄", "eV": {"r²SCAN+rVV10": 2.21, "HSE06-D3(BJ)": 1.61, "rev-vdW-DF2": 1.27, "RPBE": -0.78, "ωB97M-V": 2.27}, "agreement": "The 4 methods with dispersion agree on the sign, and span 1.00 eV, or 45% of r²SCAN+rVV10's value. RPBE, without dispersion, has the opposite sign to r²SCAN+rVV10."}, {"quantity": "energy of the whole removal from this site", "definition": "[the starting surface] + 3 CH₃OH → [the surface without its Hf atom and 4 F] + HfF(OCH₃)₃ + 3 HF", "eV": {"r²SCAN+rVV10": 3.52, "HSE06-D3(BJ)": 2.78, "rev-vdW-DF2": 2.5, "RPBE": 0.69, "ωB97M-V": 3.5}, "agreement": "The 4 methods with dispersion agree on the sign, and span 1.02 eV, or 29% of r²SCAN+rVV10's value. RPBE, without dispersion, has the same sign as r²SCAN+rVV10."}, {"quantity": "energy of the whole removal from the bulk crystal", "definition": "[one Hf atom's share of the bulk crystal] + 3 CH₃OH → HfF(OCH₃)₃ + 3 HF", "eV": {"r²SCAN+rVV10": 4.04, "HSE06-D3(BJ)": 3.56, "rev-vdW-DF2": 3.21, "RPBE": 1.96, "ωB97M-V": 4.01}, "agreement": "The 4 methods with dispersion agree on the sign, and span 0.83 eV, or 21% of r²SCAN+rVV10's value. RPBE, without dispersion, has the same sign as r²SCAN+rVV10."}, {"quantity": "energy to take up the last ligand from another reagent", "definition": "[the surface with 2 OCH₃ on its Hf atom and 2 F fewer] + Si(CH₃)₃(OCH₃) → [the surface with 3 OCH₃ on its Hf atom and 3 F fewer] + SiF(CH₃)₃", "eV": {"r²SCAN+rVV10": -0.45, "HSE06-D3(BJ)": -0.68, "rev-vdW-DF2": -0.73, "RPBE": -1.14, "ωB97M-V": -0.42}, "agreement": "The 4 methods with dispersion agree on the sign, and span 0.31 eV, or 69% of r²SCAN+rVV10's value. RPBE, without dispersion, has the same sign as r²SCAN+rVV10."}, {"quantity": "energy of the whole removal from this site by that reagent", "definition": "[the starting surface] + 3 Si(CH₃)₃(OCH₃) → [the surface without its Hf atom and 4 F] + HfF(OCH₃)₃ + 3 SiF(CH₃)₃", "eV": {"r²SCAN+rVV10": 1.89, "HSE06-D3(BJ)": 1.26, "rev-vdW-DF2": 0.99, "RPBE": -1.15, "ωB97M-V": 1.95}, "agreement": "The 4 methods with dispersion agree on the sign, and span 0.96 eV, or 51% of r²SCAN+rVV10's value. RPBE, without dispersion, has the opposite sign to r²SCAN+rVV10."}], "notes": ["HSE06-D3(BJ), rev-vdW-DF2 and above all RPBE put the prepared surface below the rebuilt one, which shifts their values wherever only one side is rebuilt.", "With 3 OCH₃, the Hf atom has moved 2.9 Å from its place in the rebuilt surface."], "states": {"about": "All of these are r²SCAN+rVV10's, unless a key names another method. An atom's number is its place in the cell, and a bonded neighbour is any atom within about 1.3 times the sum of the covalent radii. A slab's gap and edges are those of the whole thin slab at its k-points, surface states and underside included, so they aren't the material's own. Where a molecule has no bound empty level, its LUMO is a state of its box. The dipole is the whole cell's, and is positive where its positive end is on top. Numbers differ from state to state. Positions are those of the reacting atom, its ligands and their bonded neighbours, or of the atoms around a vacancy, with the vacuum along +z.", "each": [{"state": "the starting surface", "formula": "Hf₃₃F₁₃₂", "other_starts_relaxed_by_dft_lie_higher_by_eV": [0.09], "bonded_neighbours_Å": {"Hf161": "F165 1.88, F150 1.98, F163 2.03, F162 2.05, F144 2.06, F164 2.07"}, "bonds_that_tie_it_to_the_surface_Å": {"Hf161": [1.98, 2.03, 2.05, 2.06, 2.07]}, "bader_charges_e": {"Hf161": 2.91}, "gap_eV": {"r²SCAN+rVV10": 5.83, "HSE06-D3(BJ)": 7.43}, "band_edges_from_the_vacuum_eV": {"r²SCAN+rVV10": {"highest_filled": -10.15, "lowest_empty": -4.32}, "HSE06-D3(BJ)": {"highest_filled": -11.32, "lowest_empty": -3.89}}, "dipole_e_Å": 0.37, "positions_Å": "F144 2.66 -0.51 17.29; F150 2.11 -2.61 18.68; Hf161 2.89 -0.89 19.29; F162 3.44 1.08 19.09; F163 0.98 -0.21 19.30; F164 4.79 -1.47 18.71; F165 3.14 -1.11 21.14"}, {"state": "the surface with 2 OCH₃ on its Hf atom and 2 F fewer", "formula": "Hf₃₃C₂H₆O₂F₁₃₀", "other_starts_relaxed_by_dft_lie_higher_by_eV": [0.01, 0.08, 0.35, 0.36], "bonded_neighbours_Å": {"Hf161": "O164 1.88, O169 2.12, F150 2.00, F144 2.06, F163 2.08, F162 2.08"}, "bonds_that_tie_it_to_the_surface_Å": {"Hf161": [2.0, 2.06, 2.08, 2.08]}, "ligands'_bonds_to_metal_atoms_Å": ["OCH₃: O164–Hf161 1.88", "OCH₃: O169–Hf29 2.13, O169–Hf161 2.12"], "rise_from_its_starting_place_Å": -0.04, "bader_charges_e": {"Hf161": 2.82, "O164": -1.21, "O169": -1.23, "sum over the ligands": -1.18}, "gap_eV": {"r²SCAN+rVV10": 5.01, "HSE06-D3(BJ)": 6.27}, "dipole_e_Å": 1.25}, {"state": "the surface with 3 OCH₃ on its Hf atom and 3 F fewer", "formula": "Hf₃₃C₃H₉O₃F₁₂₉", "other_starts_relaxed_by_dft_lie_higher_by_eV": [0.09, 0.21, 0.23, 0.28, 0.32, 0.33, 0.33], "bonded_neighbours_Å": {"Hf160": "O163 1.87, O168 2.11, O173 2.11, F134 1.89, F140 2.16, F149 2.29"}, "bonds_that_tie_it_to_the_surface_Å": {"Hf160": [2.16, 2.29]}, "ligands'_bonds_to_metal_atoms_Å": ["OCH₃: O163–Hf160 1.87", "OCH₃: O168–Hf32 2.06, O168–Hf160 2.11", "OCH₃: O173–Hf29 2.07, O173–Hf160 2.11"], "rise_from_its_starting_place_Å": 0.44, "bader_charges_e": {"Hf160": 2.73, "O163": -1.21, "O168": -1.23, "O173": -1.23, "sum over the ligands": -1.74}, "gap_eV": {"r²SCAN+rVV10": 4.07, "HSE06-D3(BJ)": 5.3}, "band_edges_from_the_vacuum_eV": {"r²SCAN+rVV10": {"highest_filled": -8.02, "lowest_empty": -3.95}, "HSE06-D3(BJ)": {"highest_filled": -8.84, "lowest_empty": -3.54}}, "dipole_e_Å": 0.7, "positions_Å": "Hf29 5.88 -1.99 16.91; Hf32 2.12 -4.06 16.94; F134 4.85 -4.25 21.32; F140 5.44 -4.94 18.74; F149 4.06 -3.08 17.47; Hf160 4.28 -3.40 19.73; O163 3.35 -1.97 20.50; C164 2.68 -0.93 21.17; H165 1.60 -1.08 21.09; H166 2.94 0.03 20.72; H167 2.97 -0.93 22.22; O168 2.54 -4.29 18.95; C169 1.74 -4.97 19.96; H170 0.69 -4.73 19.80; H171 1.92 -6.04 19.89; H172 2.03 -4.59 20.94; O173 5.78 -2.13 18.97; C174 6.42 -1.26 19.96; H175 6.35 -1.75 20.93; H176 7.46 -1.13 19.69; H177 5.89 -0.31 19.98"}, {"state": "CH₃OH", "formula": "CH₄O", "bonded_neighbours_Å": {"H1": "O2 0.96"}, "bader_charges_e": {"H1": 0.56, "O2": -1.11}}, {"state": "HF", "formula": "HF", "bonded_neighbours_Å": {"H1": "F2 0.92"}, "bader_charges_e": {"H1": 0.72, "F2": -0.72}}, {"state": "the surface without its Hf atom and 4 F", "formula": "Hf₃₂F₁₂₈", "other_starts_relaxed_by_dft_lie_higher_by_eV": [0.29], "bonded_neighbours_Å": {"F144": "Hf24 1.88", "F149": "Hf32 1.87", "F160": "Hf29 1.87", "Hf24": "F144 1.88, F145 1.91, F123 2.11, F118 2.12, F132 2.16, F117 2.19, F133 2.23", "Hf25": "F143 1.87, F133 2.01, F119 2.02, F110 2.02, F124 2.04, F116 2.11", "Hf32": "F149 1.87, F111 2.06, F138 2.06, F135 2.07, F115 2.09, F140 2.13, F137 2.18", "Hf27": "8 F at 2.06 to 2.13"}, "gap_eV": {"r²SCAN+rVV10": 6.04, "HSE06-D3(BJ)": 7.61}, "dipole_e_Å": 0.0, "positions_Å": "Hf24 2.93 2.69 17.87; Hf25 -0.49 0.46 17.83; Hf27 2.47 -0.37 15.09; Hf32 2.19 -4.04 16.97; F144 3.65 1.93 19.43; F149 2.15 -3.84 18.83; F160 5.85 -2.02 18.85"}, {"state": "HfF(OCH₃)₃", "formula": "HfC₃H₉O₃F", "bonded_neighbours_Å": {"Hf1": "O3 1.91, O8 1.91, O13 1.91, F2 1.92"}, "bader_charges_e": {"Hf1": 2.68, "F2": -0.73, "O3": -1.27, "O8": -1.27, "O13": -1.27}, "homo_lumo_gap_eV": {"r²SCAN+rVV10": 6.27, "HSE06-D3(BJ)": 6.81}, "positions_Å": "Hf1 8.13 7.56 8.86; F2 7.63 5.99 7.87; O3 7.52 9.10 7.91; C4 7.13 10.29 7.31; H5 6.63 10.09 6.36; H6 6.44 10.84 7.96; H7 8.00 10.93 7.12; O8 7.30 7.48 10.58; C9 6.76 7.52 11.86; H10 7.55 7.56 12.61; H11 6.14 6.64 12.04; H12 6.13 8.41 11.98; O13 10.03 7.59 9.04; C14 11.40 7.72 9.23; H15 11.77 8.64 8.78; H16 11.64 7.73 10.29; H17 11.93 6.88 8.76"}, {"state": "HfF₄", "formula": "HfF₄", "bonded_neighbours_Å": {"Hf1": "F5 1.89, F2 1.89, F4 1.89, F3 1.89"}, "bader_charges_e": {"Hf1": 2.78, "F5": -0.69}}, {"state": "Si(CH₃)₃(OCH₃)", "formula": "SiC₄H₁₂O", "bonded_neighbours_Å": {"Si1": "O14 1.65, C6 1.86, C10 1.87, C2 1.87"}, "bader_charges_e": {"Si1": 3.05, "C10": -0.73, "O14": -1.42}}, {"state": "SiF(CH₃)₃", "formula": "SiC₃H₉F", "bonded_neighbours_Å": {"Si1": "F2 1.61, C11 1.86, C3 1.86, C7 1.86"}, "bader_charges_e": {"Si1": 3.06, "F2": -0.88, "C11": -0.75}}]}, "run_times": ["r²SCAN+rVV10 relaxation in our DFT code, with the learned potential PET-MAD choosing the steps, 19 runs (160 to 177 atoms): 95 to 640 s each on 16 vCPUs (AMD EPYC, AMD EPYC 9755, Intel Xeon).", "r²SCAN+rVV10 single point in our DFT code, with a search for lower electronic states, 19 runs (160 to 177 atoms): 259 to 769 s each on 16 vCPUs (AMD EPYC, AMD EPYC 9755, Intel Xeon, Intel Xeon 6975P-C).", "search for low forms with the learned potential PET-MAD and D3(BJ), 9 runs (160 to 177 atoms): 2,885 to 6,063 s each on 16 vCPUs (AMD EPYC, Intel Xeon).", "search for low forms with the learned potential PET-MAD and D3(BJ) (165 atoms): 3,298 s on 32 vCPUs (AMD EPYC).", "rev-vdW-DF2 single point in our DFT code, with a search for lower electronic states, 5 runs (160 to 177 atoms): 109 to 202 s each on 16 vCPUs (AMD EPYC, AMD EPYC 9755, Intel Xeon).", "RPBE single point in our DFT code, with a search for lower electronic states, 5 runs (160 to 177 atoms): 76 to 244 s each on 16 vCPUs (AMD EPYC, AMD EPYC 9755).", "HSE06-D3(BJ) single point in our DFT code, with a search for lower electronic states, 3 runs (165 to 177 atoms): 26 to 34 s each on one H100.", "ωB97M-V single point in our DFT code, with a search for lower electronic states, 3 runs (165 to 177 atoms): 86 to 117 s each on one H100.", "search for a molecule's low forms with the learned potential OrbMol-v2, 6 runs (2 to 18 atoms): 9 to 47 s each on 8 vCPUs (AMD EPYC, Intel Xeon).", "r²SCAN+rVV10 relaxation of a molecule in our DFT code, with the learned potential OrbMol-v2 choosing the steps, 6 runs (2 to 18 atoms): 12 to 36 s each on 16 vCPUs (AMD EPYC).", "r²SCAN+rVV10 single point of a molecule in our DFT code, with a search for lower electronic states, 5 runs (2 to 18 atoms): 32 to 57 s each on 8 vCPUs (AMD EPYC).", "rev-vdW-DF2 single point of a molecule in our DFT code, with a search for lower electronic states, 5 runs (2 to 18 atoms): 18 to 36 s each on 8 vCPUs (AMD EPYC).", "RPBE single point of a molecule in our DFT code, with a search for lower electronic states, 5 runs (2 to 18 atoms): 9 to 18 s each on 8 vCPUs (AMD EPYC).", "HSE06-D3(BJ) single point of a molecule in our DFT code, with a search for lower electronic states, 3 runs (2 to 14 atoms): 19 to 38 s each on 8 vCPUs (AMD EPYC).", "ωB97M-V single point of a molecule in our DFT code, with a search for lower electronic states, 2 runs (2 to 6 atoms): 66 to 80 s each on 8 vCPUs (AMD EPYC).", "HSE06-D3(BJ) single point in our DFT code, with a search for lower electronic states, 2 runs (160 atoms): 26 to 27 s each on one H200.", "ωB97M-V single point in our DFT code, with a search for lower electronic states, 2 runs (160 atoms): 71 to 72 s each on one H200.", "r²SCAN+rVV10 single point of a molecule in our DFT code, with a search for lower electronic states (17 atoms): 74 s on 16 vCPUs (AMD EPYC).", "rev-vdW-DF2 single point of a molecule in our DFT code, with a search for lower electronic states (17 atoms): 45 s on 16 vCPUs (AMD EPYC).", "RPBE single point of a molecule in our DFT code, with a search for lower electronic states (17 atoms): 26 s on 16 vCPUs (AMD EPYC).", "HSE06-D3(BJ) single point of a molecule in our DFT code, with a search for lower electronic states, 3 runs (5 to 18 atoms): 10 to 11 s each on one H200.", "ωB97M-V single point of a molecule in our DFT code, with a search for lower electronic states, 3 runs (14 to 18 atoms): 18 to 45 s each on one H200.", "ωB97M-V single point of a molecule in our DFT code, with a search for lower electronic states (5 atoms): 17 s on one H100.", "a run of our DFT code that needed more memory (14 atoms): 55 s on 8 vCPUs (AMD EPYC).", "r²SCAN+rVV10 single point of the bulk crystal in our DFT code, with a search for lower electronic states (30 atoms): 32 s on 16 vCPUs (AMD EPYC).", "rev-vdW-DF2 single point of the bulk crystal in our DFT code, with a search for lower electronic states (30 atoms): 13 s on 16 vCPUs (AMD EPYC).", "RPBE single point of the bulk crystal in our DFT code, with a search for lower electronic states (30 atoms): 12 s on 16 vCPUs (AMD EPYC).", "HSE06-D3(BJ) single point of the bulk crystal in our DFT code, with a search for lower electronic states (30 atoms): 26 s on one H200.", "ωB97M-V single point of the bulk crystal in our DFT code, with a search for lower electronic states (30 atoms): 43 s on one H200."]}